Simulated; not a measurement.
{"formula": "Tl2CdSnTe4", "space_group": "I-42m", "property": "electronic permittivity and Born charges", "method": {"name": "HSE06 perturbation theory, with the ions held, on the structure from r²SCAN+rVV10", "program": "dft", "known_error": "In our tests of HSE06 on 19 crystals without moments, the electronic permittivity was typically 2% from the measured one, and at worst 35% too low."}, "notes": ["Those differ slightly, which adds to the error of any difference between the runs, and can by itself fail a check.", "The indices and the reflectance, at normal incidence, hold well below the gap and above the vibrations, and the polarisability is by Clausius and Mossotti's relation. A single permittivity is a mean over directions, and the single index and the reflectance follow from the mean electronic permittivity. The principal indices are listed lowest first, and the birefringence is their spread.", "Tensors have x along a and y in the plane of a and b, and a Born tensor is that of the atom at its site's listed position, with a row for each direction of the field.", "The structure's stability wasn't tested in HSE06.", "The values leave out spin–orbit coupling.", "The remaining notes are on the crystal's structure and ground state.", "Without spin–orbit coupling, a narrow gap in r²SCAN+rVV10 of a compound of Sb, Te, Hg or Tl can be too wide as well as too narrow."], "caution": "Some of these results are doubtful; see the notes after them.", "structure": {"cell": {"a": 8.507, "c": 7.221}, "sites": [["Tl", "4c", 0, 0.5, 0], ["Cd", "2a", 0, 0, 0], ["Sn", "2b", 0, 0, 0.5], ["Te", "8i", 0.1807, 0.1807, 0.2595]], "relaxed_in": "r²SCAN+rVV10", "starting_structure": "a measured one from the Crystallography Open Database"}, "values": {"electronic_permittivity": 11.1, "refractive_index": 3.34, "principal_refractive_indices": [3.289, 3.289, 3.437], "birefringence": 0.148, "reflectance_below_the_gap": 0.291, "electronic_polarisability_Å3_per_formula_unit": 48.1, "electronic_permittivity_tensor": [[10.8, 0, 0], [0, 10.8, 0], [0, 0, 11.8]], "born_charges_e": [{"site": "Tl", "mean": 2.47, "tensor": [[2.78, 0, 0], [0, 2.53, 0], [0, 0, 2.09]]}, {"site": "Cd", "mean": 2.41, "tensor": [[1.89, 0, 0], [0, 1.89, 0], [0, 0, 3.45]]}, {"site": "Sn", "mean": 2.88, "tensor": [[2.54, 0, 0], [0, 2.54, 0], [0, 0, 3.58]]}, {"site": "Te", "mean": -2.56, "tensor": [[-2.44, 0.09, -0.25], [0.09, -2.44, -0.25], [-0.05, -0.05, -2.8]]}]}, "ground_state": {"method": "r²SCAN+rVV10", "program": "dft", "energy_above_hull_meV_per_atom": 0, "magnetic_order": "none"}, "notes_on_the_results": {"notes": ["The field's first k-mesh was too coarse, so HSE06's response is from a finer one.", "Where the gap without exact exchange is narrow or closed, as it is here, HSE06's electronic permittivity can be far off."]}, "run_times": {"this_property": ["HSE06 single point (8 atoms, 3×3×3 k-mesh): 20 s on 16 vCPUs (AMD EPYC).", "HSE06 DFPT permittivity and Born charges with their ground state (8 atoms, 3×3×3 k-mesh): 7.7 min on 16 vCPUs (AMD EPYC).", "r²SCAN DFPT permittivity and Born charges with their ground state (8 atoms, 3×3×3 k-mesh): 2.6 min on 4 vCPUs (AMD EPYC).", "r²SCAN DFPT permittivity and Born charges with their ground state (8 atoms, 144 k-points, further k-points of its own for the field's response): 3.0 min on 4 vCPUs (Intel Xeon 6975P-C).", "HSE06 DFPT permittivity and Born charges with their ground state (8 atoms, 5×5×5 k-mesh, further k-points of its own for the field's response): 4.2 min on 32 vCPUs (AMD EPYC).", "Together these used 4.7 vCPU-hours."]}}